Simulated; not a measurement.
{"material": "amorphous Al₆₄Hf₃₆ oxide", "nominal_atomic_percent": {"Al": 23.88, "Hf": 13.43, "O": 62.69}, "how_its_cells_were_made": "The learned potential PET-MAD-S 1.6 cooled 6 melts of about 100 atoms (starting temperature 4100 to 4300 K) at 89 to 95 K/ps, with its pressure corrected to DFT's, to 45% of their starting temperature, and then to 300 K in a few ps. VASP, in r²SCAN+rVV10 without spin, then relaxed each glass's atoms and volume at 0 K. Springs kept the hot anions from pairing. So fast a quench leaves more disorder than a real glass has, and the composition may really crystallise or unmix.", "cell": "Number 5 of 6. One cell's values scatter about the glass's.", "atoms_in_the_cell": {"Al": 24, "Hf": 13, "O": 62}, "structure": {"method": "A learned potential's quench, last relaxed in r²SCAN+rVV10 by our DFT code.", "cubic_cell_side_angstrom": 10.412, "positions_angstrom": {"Al": [[4.85, 0.11, 6.38], [2.7, 8.0, 3.69], [4.19, 8.14, 8.0], [7.53, 6.21, 3.47], [6.22, 1.51, 4.2], [5.51, 1.44, 1.12], [9.04, 9.42, 1.39], [2.03, 3.2, 4.32], [3.32, 10.38, 10.09], [8.42, 1.46, 2.12], [6.1, 1.47, 8.81], [7.62, 9.29, 5.23], [8.1, 2.99, 10.02], [1.52, 6.38, 8.45], [5.25, 7.15, 4.66], [2.64, 2.58, 1.71], [7.29, 8.77, 7.8], [5.56, 3.06, 6.19], [8.64, 4.62, 1.6], [3.5, 0.35, 3.44], [2.98, 5.66, 2.77], [5.74, 5.97, 7.84], [0.78, 4.78, 0.1], [10.0, 8.67, 9.27]], "Hf": [[5.71, 4.1, 2.69], [9.09, 3.36, 4.82], [8.9, 4.51, 7.9], [8.8, 1.25, 7.45], [3.28, 5.46, 6.25], [3.94, 6.75, 0.2], [0.66, 1.33, 10.15], [10.11, 6.97, 5.61], [7.14, 6.74, 10.26], [0.2, 0.08, 4.45], [6.23, 9.03, 2.42], [1.48, 9.91, 7.25], [0.09, 7.33, 2.34]], "O": [[9.6, 2.91, 6.72], [7.45, 2.87, 8.21], [9.81, 0.61, 1.07], [1.22, 0.95, 5.98], [6.24, 9.46, 6.39], [5.21, 3.15, 4.39], [5.38, 5.73, 9.66], [5.59, 7.81, 0.91], [6.99, 10.33, 3.95], [1.39, 3.15, 0.45], [8.34, 8.18, 9.2], [4.93, 6.98, 6.39], [4.41, 2.8, 1.56], [3.51, 8.63, 9.69], [1.37, 6.07, 6.63], [3.54, 9.47, 7.01], [5.09, 4.53, 7.02], [1.12, 7.16, 4.06], [5.95, 5.63, 4.08], [4.48, 8.42, 3.67], [8.39, 8.09, 6.4], [10.22, 5.47, 1.44], [2.09, 5.89, 10.19], [0.18, 5.18, 8.85], [8.92, 0.12, 5.77], [0.52, 8.88, 5.79], [9.2, 6.66, 3.78], [7.45, 5.89, 8.09], [8.8, 2.94, 1.25], [2.16, 9.66, 3.76], [0.44, 3.82, 4.41], [3.34, 6.55, 8.17], [3.43, 6.31, 4.39], [2.38, 4.09, 2.77], [7.1, 5.6, 1.7], [0.0, 8.51, 0.55], [7.49, 10.39, 1.45], [6.91, 7.86, 4.09], [4.61, 0.7, 4.77], [8.28, 4.79, 10.13], [2.41, 0.88, 0.93], [5.13, 1.64, 7.27], [9.02, 5.26, 6.04], [2.38, 1.75, 3.36], [2.93, 3.66, 5.71], [2.42, 7.21, 2.03], [4.89, 0.68, 9.92], [6.67, 2.12, 2.55], [6.6, 2.23, 10.38], [9.38, 1.6, 3.64], [10.12, 10.33, 8.52], [8.06, 4.37, 3.38], [2.12, 0.54, 8.91], [9.64, 2.44, 9.21], [7.15, 2.3, 5.59], [4.39, 5.49, 1.8], [9.82, 9.2, 3.04], [5.89, 7.88, 8.51], [0.89, 8.02, 8.34], [8.11, 7.87, 1.54], [7.31, 0.18, 8.37], [4.78, 0.13, 2.16]]}}, "density": {"method": "The volume that VASP's r²SCAN+rVV10 gave after the learned potential's quench.", "known_error": "It was 4% from the measured density (root mean square) in 45 oxide glasses and dense films.", "g_per_cm3": 5.83}, "thermal_conductivity": {"method": "Calculated by the harmonic theory of Allen and Feldman, in r²SCAN+rVV10 without spin, by our plane-wave PAW DFT code. That relaxed the cell's atoms again at its volume, to 0.003 eV/Å, and found its force constants by perturbation theory, at 500 eV and Γ. They were interpolated to 4×4×4 wavevectors, with the long-ranged forces of the Born charges. A mode's diffusivity sums its couplings to the others by the heat flux, and we gave that sum's delta function a Gaussian's standard deviation of 1.4 meV, which is four spacings of the lower half of the modes. The modes have Bose–Einstein statistics, and the structure is frozen at every temperature. Anharmonicity, the long free paths of sound waves, any electrons' heat and a film's interfaces are left out.", "known_error": "It usually reads low, and it failed its check on films. For about 55 bulk oxide glasses at room temperature, it gave a median 0.8 of the measured value, and 0.65 to 1.1 for eight in ten. About a quarter of those were measured as diffusivities, which we multiplied by our own heat capacities. For 19 oxide and nitride films the median was 0.8 too, but that range was 0.5 to 1.6, and it predicted the changes between one laboratory's films no better than assuming none. In–Zn and In–Ga–Zn oxides read 0.45 to 0.75, and no oxide of Hf or Zr could be checked. Other temperatures are nearly unchecked, and the cold values can be much lower still, as Si₃N₄'s was at 100 K.", "at_300_k_w_per_m_k": 0.971, "along_x_y_and_z_at_300_k_w_per_m_k": [0.896, 1.03, 0.992], "by_temperature_w_per_m_k": {"100 K": 0.374, "150 K": 0.576, "200 K": 0.744, "250 K": 0.874, "300 K": 0.971, "400 K": 1.1, "500 K": 1.17, "600 K": 1.22}}, "dielectric_response": {"method": "Perturbation theory in r²SCAN+rVV10 by our DFT code, on a shifted 2×2×2 mesh, with the ions' part from the harmonic modes at Γ. One soft mode can dominate that part in a cell.", "known_error": "These weren't themselves checked against measurements. In 356 oxide cells both constants were a median 2% above those of a method in VASP, whose static constant erred by about 25% against measured oxides. That one was 1.6 to 1.8 times too high for five of nine films with much La or Zr, and only 0.4 to 0.6 of the four highest measured constants, those of Nb₂O₅, SrTa₂O₆, LaLuO₃ and a bismuth borate.", "electronic_dielectric_constant": 3.42, "static_dielectric_constant": 12.6, "mean_born_charges_e": {"Al": 2.89, "Hf": 4.69, "O": -2.1}}, "run_times": ["r²SCAN+rVV10 relaxation, perturbation theory with a field and Allen–Feldman sums in our DFT code (99 atoms): 513 s on 16 vCPUs (AMD EPYC)."]}